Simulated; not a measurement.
{"formula": "Yb3BiRu4O14", "space_group": "R-3m", "property": "electric field gradients and quadrupole couplings", "method": {"name": "r²SCAN", "program": "dft", "known_error": "In our tests on 74 crystals, none a known magnet or with a U, 83 quadrupole couplings lay typically 10% from the measured ones, but small ones can be far off, and in four salts with nearly degenerate d orbitals Fe's Mössbauer splittings were mostly 1.6 to 3 times too large."}, "notes": ["The gradients are for atoms at rest. Vzz is the tensor's principal value of largest size. A coupling is the size of eQVzz/h, for the isotope's tabulated quadrupole moment Q (Stone, IAEA, INDC(NDS)-0833, 2021, and for Bi arXiv:2503.19488). A site's number counts its element's sites in the structure's order. The gradients are calculated with harder PAW data than usual, which can change the gradients at elements other than Bi by about a tenth.", "Spin–orbit coupling is left out, which can move the gradients at and beside Yb and Bi. In our tests it moved some heavy elements' by next to nothing, and Bi's in Bi₂Se₃ by over half.", "The remaining notes are on the crystal's structure and ground state.", "r²SCAN binds trivalent Yb too weakly, by about 0.6 eV for each Yb atom beyond its usual error, and divalent YbCl₂ by 0.4, in our tests against measurement. It also puts Yb's filled 4f levels too high, which narrows the gap of a compound of divalent Yb or closes it.", "The magnetic orders were compared without spin–orbit coupling, which is strong on Ru, and can change which is lowest.", "r²SCAN can give a metal moments that are too large, or that the real one lacks, and can choose the wrong order."], "caution": "Some of these results are doubtful; see the notes after them.", "structure": {"cell": {"a": 7.204, "c": 17.48}, "sites": [["Yb", "9d", 0.5, 0, 0.5], ["Bi", "3a", 0, 0, 0], ["Ru", "3b", 0, 0, 0.5], ["Ru", "9e", 0.5, 0, 0], ["O", "6c", 0, 0, 0.1297], ["O", "18h", 0.1375, 0.8625, 0.6943], ["O", "18h", 0.1398, 0.8602, 0.4447]], "relaxed_in": "r²SCAN", "starting_structure": "a guess, made by putting other elements into another crystal's structure, and relaxing or resizing it with learned potentials"}, "values": {"sites": {"Yb": {"Vzz_1e21_V_per_m2": null}, "Bi": {"Vzz_1e21_V_per_m2": -15.7, "asymmetry": 0.31, "Vzz_axis": "along c (towards a neighbouring O)", "isotope": "209Bi", "quadrupole_coupling_size_MHz": 160, "highest_NQR_line_MHz": 26.5}, "Ru1": {"Vzz_1e21_V_per_m2": -14.6, "asymmetry": 0.25, "isotope": "101Ru", "quadrupole_coupling_size_MHz": 162, "highest_NQR_line_MHz": 48.1}, "Ru2": {"Vzz_1e21_V_per_m2": -10.3, "asymmetry": 0.36, "isotope": "101Ru", "quadrupole_coupling_size_MHz": 115, "highest_NQR_line_MHz": 33.6}, "O1": {"Vzz_1e21_V_per_m2": 2.61, "asymmetry": 0.09, "isotope": "17O", "quadrupole_coupling_size_MHz": 1.62, "highest_NQR_line_MHz": 0.484}, "O2": {"Vzz_1e21_V_per_m2": 5.2, "asymmetry": 0.95, "isotope": "17O", "quadrupole_coupling_size_MHz": 3.22, "highest_NQR_line_MHz": 0.86}, "O3": {"Vzz_1e21_V_per_m2": 6.06, "asymmetry": 0.64, "isotope": "17O", "quadrupole_coupling_size_MHz": 3.75, "highest_NQR_line_MHz": 1.05}}}, "ground_state": {"method": "r²SCAN", "program": "dft", "energy_above_hull_meV_per_atom": 3, "magnetic_order": "ferrimagnetic", "kind_of_order_is_decided_in_this_method": false}, "notes_on_the_results": {"notes": ["In 10²¹ V/m², Vzz comes out as −27.2 (asymmetry 0.10) at Yb. That isn't given as a value, since the f shell may be partly filled, and this calculation can't be relied on for which of its orbitals are filled.", "At Ru1, Ru2, O1, O2 and O3, a coarser mesh of k-points may change the gradient by up to a quarter, or by 0.04 × 10²¹ V/m² where it is small.", "The gradients are those of the magnetic state, whose order, uneven filling of the orbitals or slight distortion can give a site a gradient or an asymmetry that the structure's symmetry forbids. Where it makes a site's atoms differ, the largest is given. Vzz runs from −27.2 to −26.3 at Yb, from −10.3 to −7.0 at Ru2, from +4.93 to +5.20 at O2 and from +5.68 to +6.06 at O3. An NQR line leaves out the hyperfine field of that order, which would split it.", "Where the asymmetry is near 1, Vzz's sign and axis say little.", "The remaining notes are on the crystal's structure and ground state.", "The magnetic order is undecided, since the lowest states are too close to rank with confidence.", "In its magnetic order, a distortion shifts atoms by up to 0.03 Å, which is averaged out in the structure that is given.", "With an open 4f shell on Yb, the crystal may really have a gap: in our tests r²SCAN left none in NaYbS₂, to which HSE06 gave 2.2 eV."]}, "run_times": {"this_property": ["r²SCAN single point with electric field gradients, 2 runs (22 atoms, spin-polarised, 800 eV cutoff): 9.3 min (7×7×7 k-mesh) and 21 min (9×9×9 k-mesh) on 16 vCPUs (Intel Xeon).", "r²SCAN single point, with its SCF unconverged (22 atoms, 432 k-points, spin-polarised): 16 min on 16 vCPUs (Intel Xeon).", "r²SCAN single point (22 atoms, 432 k-points, spin-polarised): 16 min on 32 vCPUs (Intel Xeon).", "Together these used 21 vCPU-hours."]}}